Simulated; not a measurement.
{"material": "TiSi on In₂AsP(001)", "family": "semiconductors under one contact", "design": {"semiconductor": "In2AsP", "face": "(001)", "contact": "TiSi"}, "name": "TiSi on In₂AsP(001)", "semiconductor": "In2AsP", "semiconductor_face": "(001)", "contact": "TiSi", "contact_structure": "FeB type", "contact_space_group": "Pnma", "spin": "none, so any magnetic order is left out", "terminating_element": null, "segregated_element": null, "method": "Periodic cells of alternating semiconductor and contact, each with two interfaces and its own orientation of the contact, which takes the strain. The learned potential PET-MAD chose each cell's endings and arrangement. Our DFT code then relaxed all but the semiconductor's middle in r²SCAN (PAW, 480 eV). A barrier joins r²SCAN's Fermi level to the bulk's HSE06 band edges through the electrostatic potential in that middle, with spin–orbit coupling in the valence edge. It and the interface energy are means of the cell's two interfaces. The interface energy is against the bulk semiconductor and the strained contact, whose strain energy is the learned potential's, at the chemical potentials given, which are in the middle of any range that is left free, and against the pure element for any added atoms. That with no reservoir has each cell at the potentials that favour it least, of those that the two crystals allow with the difference between the two mixed elements held as given. A relaxation has settled once its forces are under 0.12 eV/Å and the next step promises under 0.03 eV, or once they are under 0.35 eV/Å and two steps have gained under 0.03 eV.", "check_against_measurements": {"summary": "The calculated electron barriers were compared with 84 published values, for cleanly laid metals and a few silicides on 16 semiconductors, and their difference between two semiconductors under one contact was 0.42 eV off (root mean square), or 0.38 eV without two partly finished cases. Diamond, SiC, GaN and ZnO were then set aside, as their barriers had been 0.6 to 1.2 eV off in separate checks of changing the contact, and on the other eleven it was 0.30 eV off, against 0.58 eV for predicting none, with barriers that were 0.16 eV too low on average, and nearly 0.4 eV on ZnS, ZnTe and CdTe. The difference between two contacts on one III–V crystal was worse than predicting none, and so was that between two nitrides or other such compounds on Si or Ge. On Ge, counting a later comparison, six of the seven contacts that were calculated under 0.35 eV measure 0.49 to 0.60. The ordered alloys, InAs, GaSb, AlSb, AlP, BP, BAs, BeTe, CdSe, the polar faces of CdS, compound contacts on any of these but Si and Ge, hole barriers, interface energies and the effect of changing the face are unchecked.", "properties": {"electron barrier": {"bar": "missed, with an error in a change of 0.42 eV, against a bar of 0.40 and 1.50 for predicting no change, once two partly finished cases are counted", "least_change_taken_as_resolved": "0.45 eV"}}, "failed": {"a barrier's change between two contacts on one III–V crystal": "an error in a change of 0.22 eV, against a bar of 0.40 and 0.17 for predicting no change", "a barrier's change between two nitrides or other such compounds on Si or Ge": "an error in a change of 0.36 eV, against a bar of 0.40 and 0.26 for predicting no change"}}, "notes": ["arsenic's chemical potential is against its layers as r²SCAN relaxed them, which lie much further apart than in grey arsenic", "every interface is clean and at 0 K; the search lets the outer 3 to 4 Å of each crystal mix, which for a reactive metal can take up most or all of the contact, as that may be only 11 Å thick", "the search is short and can miss the lowest arrangement, and the barriers have no image lowering or band bending", "the k-mesh is shifted to leave out the zone's centre, so states at a band's very edge aren't sampled; a negative barrier means that the Fermi level lies in the band, and its size is rough", "VASP supplied the band edges' small steps from the k-mesh to the true extrema, and the spin–orbit shift", "the two mixed elements' chemical potentials differ as the energies of formation of InAs and InP do, or as nearly as the contact allows", "In₂AsP is an ordered crystal, which stands for the alloy with equal parts"], "caution": "Some of these results are doubtful; see the notes after them.", "electron_barrier_eV": 0.02, "hole_barrier_eV": 0.73, "hse06_band_gap_eV": 0.75, "interface_energy_J_per_m2": 0.55, "interface_energy_with_no_reservoir_J_per_m2": 1.55, "values_are": "means over the cells", "cells_without_a_result": 0, "barrier_standard_error_eV": 0.09, "barrier_standard_error_is": "from the difference between a cell's two interfaces", "chemical_potentials_against_the_elements_eV": {"In": -0.37, "As": -0.39, "P": -0.37, "Ti": -0.8, "Si": -0.8}, "cells": [{"contact_face": "(100)", "contact_strains_percent": [2.6, -3.0], "area_angstrom2": 108.3, "formula": "As30In54P33Si48Ti60", "electron_barrier_eV": 0.08, "hole_barrier_eV": 0.67, "interface_energy_J_per_m2": 0.57, "rough_electron_barriers_at_the_semiconductors_upper_and_lower_faces_from_the_field_in_its_middle_eV": [-0.1, 0.27], "k_mesh": [4, 2, 1], "largest_force_eV_per_angstrom": 0.105, "relaxation_settled": true, "thickest_mixed_layer_angstrom": 0.0, "contact_atoms": 108, "contact_atoms_over_3.6_angstrom_from_the_semiconductors": 70, "structure_from_the_learned_potential": {"lattice_angstrom": [[4.247, 4.248, 0.0], [-12.742, 12.744, 0.0], [3.765, -7.633, 43.701]], "species": ["Si", "Si", "Si", "Si", "Si", "Si", "Si", "Si", "Si", "Si", "Si", "Si", "Ti", "Ti", "Ti", "Ti", "Ti", "Ti", "Ti", "Ti", "Ti", "Ti", "Ti", "Ti", "P", "P", "P", "P", "P", "P", "P", "In", "In", "In", "In", "In", "In", "As", "As", "As", "As", "As", "As", "In", "In", "In", "In", "In", "In", "P", "P", "P", "P", "P", "P", "In", "In", "In", "In", "In", "In", "As", "As", "As", "As", "As", "As", "In", "In", "In", "In", "In", "In", "P", "P", "P", "P", "P", "P", "In", "In", "In", "In", "In", "In", "As", "As", "As", "As", "As", "As", "In", "In", "In", "In", "In", "In", "P", "P", "P", "P", "P", "P", "In", "In", "In", "In", "In", "In", "As", "As", "As", "As", "As", "As", "In", "In", "In", "In", "In", "In", "P", "P", "P", "P", "P", "P", "In", "In", "In", "In", "In", "In", "As", "As", "P", "As", "As", "As", "As", "P", "Ti", "Ti", "Ti", "Ti", "Ti", "Ti", "Ti", "Ti", "Ti", "Ti", "Ti", "Ti", "Si", "Si", "Si", "Si", "Si", "Si", "Si", "Si", "Si", "Si", "Si", "Si", "Ti", "Ti", "Ti", "Ti", "Ti", "Ti", "Ti", "Ti", "Ti", "Ti", "Ti", "Ti", "Si", "Si", "Si", "Si", "Si", "Si", "Si", "Si", "Si", "Si", "Si", "Si", "Ti", "Ti", "Ti", "Ti", "Ti", "Ti", "Ti", "Ti", "Ti", "Ti", "Ti", "Ti", "Si", "Si", "Si", "Si", "Si", "Si", "Si", "Si", "Si", "Si", "Si", "Si", "Ti", "Ti", "Ti", "Ti", "Ti", "Ti", "Ti", "Ti", "Ti", "Ti", "Ti", "Ti"], "cartesian_positions_angstrom": [[-9.015, 16.189, -17.053], [-8.287, 12.69, -16.997], [-1.238, 2.72, -16.954], [-1.915, 6.27, -16.901], [-2.598, 9.856, -16.887], [-7.546, 9.151, -16.881], [-7.227, 14.7, -16.512], [-6.455, 11.185, -16.374], [0.538, 1.181, -16.373], [-0.843, 8.256, -16.25], [-0.158, 4.697, -16.272], [-5.792, 7.614, -16.197], [-9.808, 14.259, -15.663], [-9.075, 10.77, -15.638], [2.251, 4.944, -15.558], [-3.408, 7.888, -15.437], [-2.722, 4.324, -15.454], [-4.11, 11.472, -15.436], [-6.998, 13.011, -14.625], [-11.967, 12.075, -14.611], [-5.496, 5.739, -14.504], [-6.222, 9.534, -14.495], [0.026, 2.803, -14.515], [-0.556, 6.411, -14.461], [-2.368, 2.464, -13.894], [2.397, 3.151, -13.858], [-3.696, 9.744, -13.777], [-3.082, 6.146, -13.689], [-10.182, 10.742, -13.504], [-7.964, 11.036, -13.397], [-8.763, 14.472, -13.416], [-4.31, 12.527, -12.652], [-0.243, 0.886, -12.231], [0.028, 8.156, -12.169], [-0.105, 4.528, -12.143], [-4.166, 8.039, -11.9], [-8.474, 12.82, -11.434], [-6.505, 8.372, -10.712], [2.066, 4.377, -10.55], [-6.074, 12.746, -10.478], [-10.856, 12.774, -10.484], [-2.186, 4.245, -10.497], [-2.045, 8.444, -10.455], [-6.352, 10.535, -9.021], [-10.61, 10.66, -8.927], [-2.126, 6.325, -8.921], [-2.14, 10.612, -8.961], [2.127, 2.198, -8.985], [2.119, 6.406, -8.925], [-4.247, 10.62, -7.501], [-8.495, 10.62, -7.501], [0.0, 6.372, -7.501], [-4.247, 6.372, -7.501], [-8.495, 14.868, -7.501], [0.0, 2.124, -7.501], [-4.247, 12.744, -6.048], [-8.495, 12.744, -6.048], [0.0, 8.496, -6.048], [-4.247, 8.496, -6.048], [0.0, 0.0, -6.048], [0.0, 4.248, -6.048], [-6.371, 12.744, -4.501], [-10.618, 12.744, -4.501], [-2.124, 8.496, -4.501], [-6.371, 8.496, -4.501], [2.124, 4.248, -4.501], [-2.124, 4.248, -4.501], [-6.371, 10.62, -2.952], [-10.618, 10.62, -2.952], [-2.124, 6.372, -2.952], [-2.124, 10.62, -2.952], [2.124, 2.124, -2.952], [2.124, 6.372, -2.952], [-4.247, 10.62, -1.5], [-8.495, 10.62, -1.5], [0.0, 6.372, -1.5], [-4.247, 6.372, -1.5], [-8.495, 14.868, -1.5], [0.0, 2.124, -1.5], [-4.247, 12.744, -0.047], [-8.495, 12.744, -0.047], [0.0, 8.496, -0.047], [-4.247, 8.496, -0.047], [0.0, 0.0, -0.047], [0.0, 4.248, -0.047], [-6.371, 12.744, 1.5], [-10.618, 12.744, 1.5], [-2.124, 8.496, 1.5], [-6.371, 8.496, 1.5], [2.124, 4.248, 1.5], [-2.124, 4.248, 1.5], [-6.371, 10.62, 3.048], [-10.618, 10.62, 3.048], [-2.124, 6.372, 3.048], [-2.124, 10.62, 3.048], [2.124, 2.124, 3.048], [2.124, 6.372, 3.048], [-4.247, 10.62, 4.501], [-8.495, 10.62, 4.501], [0.0, 6.372, 4.501], [-4.247, 6.372, 4.501], [-8.495, 14.868, 4.501], [0.0, 2.124, 4.501], [-4.247, 12.744, 5.954], [-8.495, 12.744, 5.954], [0.0, 8.496, 5.954], [-4.247, 8.496, 5.954], [0.0, 0.0, 5.954], [0.0, 4.248, 5.954], [-6.371, 12.744, 7.501], [-10.618, 12.744, 7.501], [-2.124, 8.496, 7.501], [-6.371, 8.496, 7.501], [2.124, 4.248, 7.501], [-2.124, 4.248, 7.501], [-6.439, 10.629, 8.998], [-10.688, 10.637, 9.032], [-2.084, 6.349, 9.037], [-2.022, 10.612, 8.993], [2.076, 2.136, 9.083], [2.14, 6.366, 9.085], [-4.225, 10.606, 10.259], [-8.559, 10.707, 10.5], [-4.193, 6.292, 10.529], [-0.02, 6.291, 10.564], [-8.505, 14.956, 10.565], [-0.014, 2.136, 10.607], [-8.397, 8.449, 11.687], [-4.203, 8.562, 11.77], [-8.445, 12.823, 11.986], [-0.132, 8.414, 12.028], [-12.616, 12.795, 12.171], [-0.152, 4.233, 12.185], [-6.335, 8.474, 13.241], [-6.131, 12.075, 13.418], [-2.333, 9.078, 13.546], [2.111, 4.154, 14.126], [-2.802, 3.512, 14.175], [-9.962, 13.273, 14.182], [-3.456, 6.756, 14.18], [-9.303, 9.842, 14.376], [-5.877, 6.674, 15.0], [-0.34, 3.845, 15.025], [-12.427, 12.972, 15.027], [-6.946, 10.177, 15.01], [-1.03, 7.456, 15.05], [-7.482, 13.662, 15.09], [-3.783, 8.713, 15.939], [-10.276, 15.117, 15.945], [1.784, 5.926, 15.952], [-4.71, 12.302, 16.029], [-9.634, 11.549, 16.059], [-3.124, 5.197, 16.095], [0.097, 2.066, 16.756], [-0.585, 5.633, 16.787], [-7.753, 15.506, 16.81], [-6.26, 8.475, 16.792], [-1.27, 9.183, 16.87], [-7.069, 11.967, 16.873], [-3.109, 10.704, 17.332], [3.25, 4.324, 17.419], [-1.64, 3.606, 17.441], [-2.354, 7.188, 17.453], [-8.819, 13.521, 17.462], [-8.104, 9.953, 17.47], [-4.774, 6.88, 18.298], [-5.506, 10.39, 18.282], [-6.265, 13.906, 18.333], [-11.205, 13.198, 18.308], [0.873, 3.997, 18.302], [0.196, 7.544, 18.316], [-1.945, 5.424, 19.265], [-2.674, 9.0, 19.251], [-7.634, 8.23, 19.254], [-8.366, 11.787, 19.291], [-9.062, 15.34, 19.278], [-1.247, 1.871, 19.269], [-4.51, 5.04, 20.131], [-5.238, 8.585, 20.133], [-5.962, 12.105, 20.15], [-10.921, 11.404, 20.161], [1.133, 2.196, 20.15], [0.444, 5.731, 20.142], [-3.429, 7.04, 20.713], [-4.158, 10.576, 20.729], [-9.128, 9.854, 20.738], [-9.832, 13.403, 20.75], [2.221, 4.194, 20.748], [-2.718, 3.485, 20.732], [-5.998, 6.639, 21.587], [-6.728, 10.177, 21.608], [-7.438, 13.719, 21.633], [-12.382, 13.01, 21.643], [-0.328, 3.796, 21.626], [-1.029, 7.339, 21.597], [-3.151, 5.216, 22.556], [-3.88, 8.757, 22.545], [-4.609, 12.301, 22.562], [-9.562, 11.593, 22.582], [-10.251, 15.134, 22.591], [1.803, 5.926, 22.581], [-1.311, 9.147, 23.412], [-6.292, 8.449, 23.42], [-7.008, 11.988, 23.455], [-7.7, 15.526, 23.487], [0.11, 2.077, 23.488], [-0.588, 5.61, 23.447], [-2.386, 7.155, 24.003], [-3.121, 10.698, 23.993], [-8.089, 9.986, 24.034], [-8.79, 13.527, 24.075], [3.263, 4.324, 24.08], [-1.674, 3.614, 24.051], [-4.8, 6.836, 24.839], [-5.523, 10.384, 24.877], [-6.228, 13.912, 24.939], [-11.172, 13.213, 24.97], [0.881, 4.024, 24.967], [0.172, 7.543, 24.913], [-1.918, 5.441, 25.855], [-2.674, 8.986, 25.81], [-7.673, 8.235, 25.842], [-8.371, 11.765, 25.895], [-9.057, 15.332, 25.931], [-1.232, 1.883, 25.918]]}, "structure_relaxed_in_r2scan": {"lattice_angstrom": [[4.247, 4.248, 0.0], [-12.742, 12.744, 0.0], [3.811, -7.644, 43.638]], "species": ["Si", "Si", "Si", "Si", "Si", "Si", "Si", "Si", "Si", "Si", "Si", "Si", "Ti", "Ti", "Ti", "Ti", "Ti", "Ti", "Ti", "Ti", "Ti", "Ti", "Ti", "Ti", "P", "P", "P", "P", "P", "P", "P", "In", "In", "In", "In", "In", "In", "As", "As", "As", "As", "As", "As", "In", "In", "In", "In", "In", "In", "P", "P", "P", "P", "P", "P", "In", "In", "In", "In", "In", "In", "As", "As", "As", "As", "As", "As", "In", "In", "In", "In", "In", "In", "P", "P", "P", "P", "P", "P", "In", "In", "In", "In", "In", "In", "As", "As", "As", "As", "As", "As", "In", "In", "In", "In", "In", "In", "P", "P", "P", "P", "P", "P", "In", "In", "In", "In", "In", "In", "As", "As", "As", "As", "As", "As", "In", "In", "In", "In", "In", "In", "P", "P", "P", "P", "P", "P", "In", "In", "In", "In", "In", "In", "As", "As", "P", "As", "As", "As", "As", "P", "Ti", "Ti", "Ti", "Ti", "Ti", "Ti", "Ti", "Ti", "Ti", "Ti", "Ti", "Ti", "Si", "Si", "Si", "Si", "Si", "Si", "Si", "Si", "Si", "Si", "Si", "Si", "Ti", "Ti", "Ti", "Ti", "Ti", "Ti", "Ti", "Ti", "Ti", "Ti", "Ti", "Ti", "Si", "Si", "Si", "Si", "Si", "Si", "Si", "Si", "Si", "Si", "Si", "Si", "Ti", "Ti", "Ti", "Ti", "Ti", "Ti", "Ti", "Ti", "Ti", "Ti", "Ti", "Ti", "Si", "Si", "Si", "Si", "Si", "Si", "Si", "Si", "Si", "Si", "Si", "Si", "Ti", "Ti", "Ti", "Ti", "Ti", "Ti", "Ti", "Ti", "Ti", "Ti", "Ti", "Ti"], "cartesian_positions_angstrom": [[-9.039, 16.215, -17.091], [-8.324, 12.686, -17.011], [-1.267, 2.752, -16.965], [-1.944, 6.292, -16.917], [-2.622, 9.863, -16.918], [-7.588, 9.155, -16.9], [-7.282, 14.706, -16.534], [-6.522, 11.191, -16.395], [0.49, 1.203, -16.383], [-0.879, 8.273, -16.258], [-0.2, 4.725, -16.262], [-5.841, 7.634, -16.213], [-9.835, 14.28, -15.701], [-9.142, 10.763, -15.638], [2.213, 4.96, -15.61], [-3.452, 7.901, -15.472], [-2.771, 4.367, -15.457], [-4.161, 11.428, -15.498], [-7.042, 12.998, -14.64], [-12.034, 12.094, -14.655], [-5.548, 5.773, -14.52], [-6.207, 9.556, -14.484], [0.024, 2.828, -14.508], [-0.579, 6.443, -14.455], [-2.389, 2.475, -13.924], [2.461, 3.179, -13.885], [-3.721, 9.743, -13.783], [-3.162, 6.181, -13.667], [-10.272, 10.739, -13.459], [-7.982, 11.025, -13.427], [-8.74, 14.435, -13.425], [-4.401, 12.513, -12.727], [-0.155, 0.912, -12.222], [0.049, 8.157, -12.185], [-0.065, 4.5, -12.143], [-4.141, 8.056, -11.872], [-8.452, 12.786, -11.438], [-6.525, 8.377, -10.75], [2.12, 4.349, -10.559], [-6.06, 12.71, -10.469], [-10.838, 12.769, -10.468], [-2.16, 4.246, -10.497], [-2.01, 8.458, -10.439], [-6.352, 10.507, -9.02], [-10.611, 10.638, -8.932], [-2.122, 6.328, -8.926], [-2.14, 10.632, -8.97], [2.13, 2.188, -8.975], [2.119, 6.387, -8.941], [-4.247, 10.62, -7.501], [-8.495, 10.62, -7.501], [0.0, 6.372, -7.501], [-4.247, 6.372, -7.501], [-8.495, 14.868, -7.501], [0.0, 2.124, -7.501], [-4.247, 12.744, -6.048], [-8.495, 12.744, -6.048], [0.0, 8.496, -6.048], [-4.247, 8.496, -6.048], [0.0, 0.0, -6.048], [0.0, 4.248, -6.048], [-6.371, 12.744, -4.501], [-10.618, 12.744, -4.501], [-2.124, 8.496, -4.501], [-6.371, 8.496, -4.501], [2.124, 4.248, -4.501], [-2.124, 4.248, -4.501], [-6.371, 10.62, -2.952], [-10.618, 10.62, -2.952], [-2.124, 6.372, -2.952], [-2.124, 10.62, -2.952], [2.124, 2.124, -2.952], [2.124, 6.372, -2.952], [-4.247, 10.62, -1.5], [-8.495, 10.62, -1.5], [0.0, 6.372, -1.5], [-4.247, 6.372, -1.5], [-8.495, 14.868, -1.5], [0.0, 2.124, -1.5], [-4.247, 12.744, -0.047], [-8.495, 12.744, -0.047], [0.0, 8.496, -0.047], [-4.247, 8.496, -0.047], [0.0, 0.0, -0.047], [0.0, 4.248, -0.047], [-6.371, 12.744, 1.5], [-10.618, 12.744, 1.5], [-2.124, 8.496, 1.5], [-6.371, 8.496, 1.5], [2.124, 4.248, 1.5], [-2.124, 4.248, 1.5], [-6.371, 10.62, 3.048], [-10.618, 10.62, 3.048], [-2.124, 6.372, 3.048], [-2.124, 10.62, 3.048], [2.124, 2.124, 3.048], [2.124, 6.372, 3.048], [-4.247, 10.62, 4.501], [-8.495, 10.62, 4.501], [0.0, 6.372, 4.501], [-4.247, 6.372, 4.501], [-8.495, 14.868, 4.501], [0.0, 2.124, 4.501], [-4.247, 12.744, 5.954], [-8.495, 12.744, 5.954], [0.0, 8.496, 5.954], [-4.247, 8.496, 5.954], [0.0, 0.0, 5.954], [0.0, 4.248, 5.954], [-6.371, 12.744, 7.501], [-10.618, 12.744, 7.501], [-2.124, 8.496, 7.501], [-6.371, 8.496, 7.501], [2.124, 4.248, 7.501], [-2.124, 4.248, 7.501], [-6.458, 10.628, 9.002], [-10.692, 10.638, 9.048], [-2.064, 6.348, 9.052], [-2.003, 10.61, 8.993], [2.079, 2.127, 9.1], [2.148, 6.372, 9.1], [-4.226, 10.593, 10.24], [-8.557, 10.693, 10.521], [-4.186, 6.306, 10.533], [-0.003, 6.326, 10.59], [-8.505, 14.924, 10.59], [-0.01, 2.132, 10.617], [-8.386, 8.414, 11.675], [-4.235, 8.575, 11.775], [-8.447, 12.792, 12.039], [-0.115, 8.457, 12.072], [-12.644, 12.769, 12.194], [-0.12, 4.25, 12.202], [-6.356, 8.466, 13.252], [-6.052, 12.096, 13.489], [-2.387, 9.012, 13.603], [2.108, 4.145, 14.108], [-2.832, 3.495, 14.214], [-9.92, 13.304, 14.214], [-3.469, 6.711, 14.217], [-9.277, 9.903, 14.397], [-5.867, 6.657, 15.002], [-0.378, 3.839, 15.018], [-12.399, 13.02, 15.016], [-6.956, 10.204, 15.037], [-1.028, 7.444, 15.084], [-7.468, 13.695, 15.124], [-3.79, 8.662, 16.026], [-10.268, 15.136, 15.996], [1.785, 5.891, 16.007], [-4.714, 12.343, 16.088], [-9.626, 11.567, 16.123], [-3.141, 5.17, 16.166], [0.102, 2.078, 16.786], [-0.598, 5.616, 16.826], [-7.743, 15.538, 16.837], [-6.277, 8.472, 16.808], [-1.296, 9.172, 16.903], [-7.069, 11.98, 16.906], [-3.114, 10.705, 17.366], [3.268, 4.339, 17.465], [-1.643, 3.59, 17.48], [-2.345, 7.162, 17.509], [-8.791, 13.55, 17.506], [-8.078, 9.97, 17.523], [-4.777, 6.884, 18.284], [-5.498, 10.403, 18.281], [-6.242, 13.94, 18.328], [-11.177, 13.223, 18.316], [0.884, 4.004, 18.31], [0.195, 7.537, 18.325], [-1.931, 5.415, 19.314], [-2.66, 9.008, 19.288], [-7.615, 8.237, 19.292], [-8.352, 11.803, 19.331], [-9.047, 15.357, 19.325], [-1.238, 1.88, 19.316], [-4.5, 5.04, 20.127], [-5.226, 8.587, 20.123], [-5.946, 12.115, 20.14], [-10.904, 11.415, 20.16], [1.146, 2.203, 20.156], [0.455, 5.73, 20.151], [-3.433, 7.037, 20.708], [-4.164, 10.574, 20.725], [-9.124, 9.857, 20.735], [-9.829, 13.406, 20.753], [2.219, 4.192, 20.755], [-2.728, 3.481, 20.739], [-6.004, 6.636, 21.538], [-6.729, 10.176, 21.558], [-7.437, 13.719, 21.586], [-12.382, 13.008, 21.598], [-0.336, 3.791, 21.586], [-1.036, 7.334, 21.558], [-3.161, 5.214, 22.558], [-3.886, 8.754, 22.542], [-4.612, 12.3, 22.562], [-9.562, 11.59, 22.588], [-10.253, 15.13, 22.6], [1.795, 5.92, 22.589], [-1.319, 9.144, 23.365], [-6.292, 8.45, 23.375], [-7.008, 11.989, 23.409], [-7.701, 15.524, 23.441], [0.104, 2.074, 23.444], [-0.601, 5.605, 23.407], [-2.382, 7.159, 23.968], [-3.107, 10.706, 23.954], [-8.074, 9.992, 23.996], [-8.775, 13.532, 24.037], [3.272, 4.329, 24.041], [-1.671, 3.615, 24.014], [-4.784, 6.831, 24.76], [-5.506, 10.4, 24.791], [-6.213, 13.918, 24.858], [-11.163, 13.213, 24.883], [0.883, 4.027, 24.885], [0.173, 7.546, 24.824], [-1.917, 5.442, 25.815], [-2.657, 9.005, 25.769], [-7.659, 8.253, 25.8], [-8.349, 11.78, 25.847], [-9.038, 15.356, 25.883], [-1.216, 1.894, 25.882]]}}, {"contact_face": "(100)", "contact_strains_percent": [3.5, -3.8], "area_angstrom2": 108.3, "formula": "As31In54P31Si60Ti73", "electron_barrier_eV": 0.05, "hole_barrier_eV": 0.7, "interface_energy_J_per_m2": 0.58, "k_mesh": [4, 2, 1], "largest_force_eV_per_angstrom": 0.069, "relaxation_settled": true, "thickest_mixed_layer_angstrom": 1.5, "contact_atoms": 133, "contact_atoms_over_3.6_angstrom_from_the_semiconductors": 95, "structure_from_the_learned_potential": {"lattice_angstrom": [[0.0, 8.496, 0.0], [-12.742, 0.0, 0.0], [-1.094, 1.188, 47.107]], "species": ["Si", "Si", "Si", "Si", "Si", "Si", "Si", "Si", "Si", "Si", "Si", "Si", "Ti", "Ti", "Ti", "Ti", "Ti", "Ti", "Ti", "Ti", "Ti", "Ti", "Ti", "Ti", "P", "P", "P", "P", "As", "P", "P", "Ti", "In", "In", "In", "In", "In", "In", "As", "As", "As", "As", "As", "As", "In", "In", "In", "In", "In", "In", "P", "P", "P", "P", "P", "P", "In", "In", "In", "In", "In", "In", "As", "As", "As", "As", "As", "As", "In", "In", "In", "In", "In", "In", "P", "P", "P", "P", "P", "P", "In", "In", "In", "In", "In", "In", "As", "As", "As", "As", "As", "As", "In", "In", "In", "In", "In", "In", "P", "P", "P", "P", "P", "P", "In", "In", "In", "In", "In", "In", "As", "As", "As", "As", "As", "As", "In", "In", "In", "In", "In", "In", "P", "P", "P", "P", "P", "P", "In", "In", "In", "In", "In", "In", "P", "As", "As", "As", "As", "As", "As", "Ti", "Ti", "Ti", "Ti", "Ti", "Ti", "Ti", "Ti", "Ti", "Ti", "Ti", "Ti", "Si", "Si", "Si", "Si", "Si", "Si", "Si", "Si", "Si", "Si", "Si", "Si", "Ti", "Ti", "Ti", "Ti", "Ti", "Ti", "Ti", "Ti", "Ti", "Ti", "Ti", "Ti", "Si", "Si", "Si", "Si", "Si", "Si", "Si", "Si", "Si", "Si", "Si", "Si", "Ti", "Ti", "Ti", "Ti", "Ti", "Ti", "Ti", "Ti", "Ti", "Ti", "Ti", "Ti", "Si", "Si", "Si", "Si", "Si", "Si", "Si", "Si", "Si", "Si", "Si", "Si", "Ti", "Ti", "Ti", "Ti", "Ti", "Ti", "Ti", "Ti", "Ti", "Ti", "Ti", "Ti", "Si", "Si", "Si", "Si", "Si", "Si", "Si", "Si", "Si", "Si", "Si", "Si", "Ti", "Ti", "Ti", "Ti", "Ti", "Ti", "Ti", "Ti", "Ti", "Ti", "Ti", "Ti"], "cartesian_positions_angstrom": [[-8.976, 7.832, -17.253], [-4.732, 4.992, -17.25], [-0.472, 2.182, -17.248], [-2.589, 7.837, -17.241], [-6.859, 2.172, -17.222], [-11.067, 4.998, -17.223], [-4.857, 7.235, -16.613], [-0.568, 4.428, -16.598], [-9.113, 1.569, -16.572], [-11.225, 7.251, -16.56], [-2.724, 1.566, -16.502], [-6.987, 4.411, -16.495], [-2.638, 5.696, -15.894], [-4.78, 2.902, -15.837], [-6.919, 0.044, -15.825], [-0.515, 0.115, -15.808], [-9.023, 5.77, -15.777], [-11.139, 2.871, -15.773], [-1.432, 2.948, -14.798], [-10.088, 0.085, -14.776], [-8.055, 2.854, -14.731], [-12.192, 5.77, -14.74], [-5.78, 5.85, -14.71], [-3.778, 8.406, -14.713], [-1.572, 7.202, -14.209], [-10.074, 4.36, -14.154], [-3.638, 4.154, -14.141], [-7.962, 7.148, -14.064], [-5.835, 1.528, -14.038], [-12.206, 1.504, -13.989], [-4.638, 6.933, -12.888], [-2.596, 5.722, -12.741], [-12.615, 4.073, -12.373], [-12.165, 7.716, -12.388], [-8.314, 0.596, -12.268], [-8.647, 3.68, -11.973], [-4.318, 3.432, -11.653], [-4.15, 0.612, -11.6], [-1.735, 8.502, -10.671], [-2.045, 4.377, -10.528], [-6.51, 4.318, -10.53], [-10.381, 8.403, -10.553], [-10.754, 4.09, -10.486], [-6.432, 0.12, -10.431], [-10.605, 6.307, -8.98], [-10.64, 1.977, -8.945], [-6.386, 6.439, -8.958], [-6.41, 2.231, -8.897], [-2.116, 6.528, -8.947], [-2.066, 2.086, -8.993], [-8.495, 6.372, -7.501], [-8.495, 2.124, -7.501], [-4.247, 6.372, -7.501], [-4.247, 2.124, -7.501], [0.0, 6.372, -7.501], [0.0, 2.124, -7.501], [-8.495, 8.496, -6.048], [-8.495, 4.248, -6.048], [-4.247, 8.496, -6.048], [-4.247, 4.248, -6.048], [0.0, 0.0, -6.048], [0.0, 4.248, -6.048], [-10.618, 8.496, -4.501], [-10.618, 4.248, -4.501], [-6.371, 8.496, -4.501], [-6.371, 4.248, -4.501], [-2.124, 8.496, -4.501], [-2.124, 4.248, -4.501], [-10.618, 6.372, -2.952], [-10.618, 2.124, -2.952], [-6.371, 6.372, -2.952], [-6.371, 2.124, -2.952], [-2.124, 6.372, -2.952], [-2.124, 2.124, -2.952], [-8.495, 6.372, -1.5], [-8.495, 2.124, -1.5], [-4.247, 6.372, -1.5], [-4.247, 2.124, -1.5], [0.0, 6.372, -1.5], [0.0, 2.124, -1.5], [-8.495, 8.496, -0.047], [-8.495, 4.248, -0.047], [-4.247, 8.496, -0.047], [-4.247, 4.248, -0.047], [0.0, 0.0, -0.047], [0.0, 4.248, -0.047], [-10.618, 8.496, 1.5], [-10.618, 4.248, 1.5], [-6.371, 8.496, 1.5], [-6.371, 4.248, 1.5], [-2.124, 8.496, 1.5], [-2.124, 4.248, 1.5], [-10.618, 6.372, 3.048], [-10.618, 2.124, 3.048], [-6.371, 6.372, 3.048], [-6.371, 2.124, 3.048], [-2.124, 6.372, 3.048], [-2.124, 2.124, 3.048], [-8.495, 6.372, 4.501], [-8.495, 2.124, 4.501], [-4.247, 6.372, 4.501], [-4.247, 2.124, 4.501], [0.0, 6.372, 4.501], [0.0, 2.124, 4.501], [-8.495, 8.496, 5.954], [-8.495, 4.248, 5.954], [-4.247, 8.496, 5.954], [-4.247, 4.248, 5.954], [0.0, 0.0, 5.954], [0.0, 4.248, 5.954], [-10.618, 8.496, 7.501], [-10.618, 4.248, 7.501], [-6.371, 8.496, 7.501], [-6.371, 4.248, 7.501], [-2.124, 8.496, 7.501], [-2.124, 4.248, 7.501], [-10.557, 6.349, 9.05], [-10.566, 2.148, 9.01], [-6.428, 6.393, 9.075], [-6.469, 2.108, 9.028], [-2.175, 6.392, 9.073], [-2.091, 2.106, 9.013], [-4.268, 2.04, 10.381], [-12.69, 2.094, 10.456], [-12.721, 6.372, 10.488], [-4.309, 6.602, 10.557], [-8.538, 2.08, 10.567], [-8.503, 6.258, 10.626], [-4.224, 4.285, 11.536], [-12.104, 8.487, 11.833], [-12.671, 4.219, 11.858], [-9.059, 8.413, 12.031], [-8.265, 4.074, 12.256], [-4.232, 0.313, 12.305], [-2.237, 4.085, 13.268], [-2.643, 6.405, 13.865], [-6.98, 0.553, 13.906], [-5.104, 3.497, 13.956], [-11.119, 3.458, 13.977], [-0.687, 0.658, 14.028], [-9.154, 6.308, 14.094], [-2.764, 2.09, 14.742], [-11.196, 7.742, 14.773], [-9.044, 2.049, 14.783], [-7.105, 4.837, 14.83], [-4.858, 7.684, 14.82], [-0.521, 4.781, 14.868], [-3.722, 4.855, 15.722], [-5.93, 2.005, 15.787], [-12.223, 2.033, 15.805], [-1.601, 7.64, 15.828], [-7.971, 7.692, 15.844], [-10.151, 4.873, 15.878], [-5.804, 6.152, 16.567], [-10.036, 0.523, 16.569], [-3.667, 0.518, 16.558], [-12.166, 6.215, 16.595], [-7.946, 3.339, 16.625], [-1.55, 3.31, 16.622], [-3.85, 2.778, 17.197], [-1.697, 5.57, 17.238], [-5.925, 8.416, 17.239], [-12.312, 8.451, 17.247], [-10.196, 2.758, 17.254], [-8.072, 5.599, 17.272], [-8.004, 1.264, 18.096], [-1.654, 1.261, 18.096], [-10.139, 6.958, 18.116], [-5.898, 4.1, 18.094], [-3.76, 6.934, 18.079], [-12.256, 4.113, 18.1], [-9.076, 4.097, 19.1], [-2.708, 4.086, 19.076], [-11.188, 1.268, 19.096], [-6.938, 6.934, 19.094], [-4.818, 1.273, 19.075], [-0.578, 6.934, 19.081], [-7.017, 2.766, 19.947], [-0.646, 2.765, 19.941], [-9.133, 8.436, 19.956], [-4.89, 5.598, 19.934], [-2.774, 8.426, 19.942], [-11.265, 5.604, 19.95], [-11.11, 3.343, 20.55], [-4.737, 3.339, 20.544], [-0.489, 0.507, 20.546], [-8.981, 6.175, 20.551], [-6.85, 0.51, 20.547], [-2.612, 6.167, 20.537], [-9.047, 2.007, 21.416], [-2.679, 2.002, 21.406], [-11.171, 7.67, 21.414], [-6.921, 4.836, 21.412], [-4.799, 7.664, 21.41], [-0.556, 4.834, 21.41], [-10.109, 4.837, 22.398], [-3.739, 4.835, 22.392], [-12.234, 2.003, 22.396], [-7.983, 7.669, 22.399], [-5.861, 2.004, 22.397], [-1.616, 7.665, 22.392], [-7.918, 3.343, 23.262], [-1.55, 3.341, 23.256], [-10.043, 0.511, 23.261], [-5.794, 6.173, 23.26], [-3.672, 0.509, 23.258], [-12.168, 6.174, 23.258], [-10.202, 2.77, 23.862], [-3.831, 2.769, 23.86], [-12.327, 8.433, 23.861], [-8.077, 5.602, 23.863], [-5.954, 8.433, 23.863], [-1.708, 5.601, 23.86], [-8.011, 1.272, 24.726], [-1.641, 1.272, 24.722], [-10.134, 6.937, 24.723], [-5.886, 4.104, 24.726], [-3.764, 6.934, 24.726], [-12.259, 4.104, 24.722], [-9.073, 4.103, 25.71], [-2.703, 4.104, 25.707], [-11.197, 1.273, 25.708], [-6.95, 6.936, 25.711], [-4.826, 1.271, 25.71], [-0.578, 6.935, 25.709], [-7.016, 2.769, 26.575], [-0.646, 2.772, 26.572], [-9.141, 8.433, 26.575], [-4.894, 5.599, 26.579], [-2.768, 8.434, 26.573], [-11.26, 5.601, 26.57], [-11.106, 3.344, 27.178], [-4.733, 3.34, 27.176], [-0.487, 0.514, 27.17], [-8.982, 6.172, 27.178], [-6.861, 0.51, 27.182], [-2.611, 6.173, 27.177], [-9.052, 2.014, 28.029], [-2.68, 2.011, 28.032], [-11.181, 7.67, 28.029], [-6.936, 4.835, 28.038], [-4.798, 7.671, 28.033], [-0.546, 4.848, 28.028], [-10.102, 4.834, 29.026], [-3.733, 4.822, 29.027], [-12.241, 2.005, 29.023], [-7.999, 7.656, 29.029], [-5.863, 2.015, 29.029], [-1.606, 7.674, 29.017]]}, "structure_relaxed_in_r2scan": {"lattice_angstrom": [[0.0, 8.496, 0.0], [-12.742, 0.0, 0.0], [-1.089, 1.172, 47.059]], "species": ["Si", "Si", "Si", "Si", "Si", "Si", "Si", "Si", "Si", "Si", "Si", "Si", "Ti", "Ti", "Ti", "Ti", "Ti", "Ti", "Ti", "Ti", "Ti", "Ti", "Ti", "Ti", "P", "P", "P", "P", "As", "P", "P", "Ti", "In", "In", "In", "In", "In", "In", "As", "As", "As", "As", "As", "As", "In", "In", "In", "In", "In", "In", "P", "P", "P", "P", "P", "P", "In", "In", "In", "In", "In", "In", "As", "As", "As", "As", "As", "As", "In", "In", "In", "In", "In", "In", "P", "P", "P", "P", "P", "P", "In", "In", "In", "In", "In", "In", "As", "As", "As", "As", "As", "As", "In", "In", "In", "In", "In", "In", "P", "P", "P", "P", "P", "P", "In", "In", "In", "In", "In", "In", "As", "As", "As", "As", "As", "As", "In", "In", "In", "In", "In", "In", "P", "P", "P", "P", "P", "P", "In", "In", "In", "In", "In", "In", "P", "As", "As", "As", "As", "As", "As", "Ti", "Ti", "Ti", "Ti", "Ti", "Ti", "Ti", "Ti", "Ti", "Ti", "Ti", "Ti", "Si", "Si", "Si", "Si", "Si", "Si", "Si", "Si", "Si", "Si", "Si", "Si", "Ti", "Ti", "Ti", "Ti", "Ti", "Ti", "Ti", "Ti", "Ti", "Ti", "Ti", "Ti", "Si", "Si", "Si", "Si", "Si", "Si", "Si", "Si", "Si", "Si", "Si", "Si", "Ti", "Ti", "Ti", "Ti", "Ti", "Ti", "Ti", "Ti", "Ti", "Ti", "Ti", "Ti", "Si", "Si", "Si", "Si", "Si", "Si", "Si", "Si", "Si", "Si", "Si", "Si", "Ti", "Ti", "Ti", "Ti", "Ti", "Ti", "Ti", "Ti", "Ti", "Ti", "Ti", "Ti", "Si", "Si", "Si", "Si", "Si", "Si", "Si", "Si", "Si", "Si", "Si", "Si", "Ti", "Ti", "Ti", "Ti", "Ti", "Ti", "Ti", "Ti", "Ti", "Ti", "Ti", "Ti"], "cartesian_positions_angstrom": [[-8.988, 7.852, -17.281], [-4.742, 5.008, -17.266], [-0.48, 2.208, -17.278], [-2.588, 7.846, -17.273], [-6.86, 2.187, -17.255], [-11.071, 5.01, -17.259], [-4.864, 7.253, -16.653], [-0.561, 4.439, -16.597], [-9.112, 1.584, -16.601], [-11.228, 7.256, -16.585], [-2.723, 1.571, -16.526], [-6.997, 4.422, -16.515], [-2.65, 5.704, -15.916], [-4.799, 2.916, -15.845], [-6.924, 0.054, -15.85], [-0.51, 0.129, -15.861], [-9.039, 5.782, -15.807], [-11.139, 2.878, -15.805], [-1.418, 2.927, -14.803], [-10.092, 0.105, -14.803], [-8.043, 2.844, -14.748], [-12.192, 5.806, -14.734], [-5.825, 5.915, -14.731], [-3.769, 8.398, -14.734], [-1.554, 7.203, -14.266], [-10.077, 4.368, -14.156], [-3.581, 4.131, -14.154], [-7.982, 7.152, -14.077], [-5.84, 1.528, -14.04], [-12.209, 1.526, -14.001], [-4.553, 6.882, -12.939], [-2.448, 5.675, -12.782], [-12.542, 4.079, -12.437], [-12.185, 7.75, -12.391], [-8.324, 0.603, -12.297], [-8.671, 3.646, -11.98], [-4.263, 3.412, -11.666], [-4.205, 0.586, -11.644], [-1.776, 8.48, -10.671], [-2.0, 4.347, -10.52], [-6.485, 4.3, -10.566], [-10.396, 8.416, -10.558], [-10.754, 4.106, -10.466], [-6.474, 0.102, -10.427], [-10.603, 6.335, -8.98], [-10.641, 1.981, -8.944], [-6.387, 6.415, -8.974], [-6.409, 2.222, -8.912], [-2.123, 6.501, -8.958], [-2.062, 2.064, -9.006], [-8.495, 6.372, -7.501], [-8.495, 2.124, -7.501], [-4.247, 6.372, -7.501], [-4.247, 2.124, -7.501], [0.0, 6.372, -7.501], [0.0, 2.124, -7.501], [-8.495, 8.496, -6.048], [-8.495, 4.248, -6.048], [-4.247, 8.496, -6.048], [-4.247, 4.248, -6.048], [0.0, 0.0, -6.048], [0.0, 4.248, -6.048], [-10.618, 8.496, -4.501], [-10.618, 4.248, -4.501], [-6.371, 8.496, -4.501], [-6.371, 4.248, -4.501], [-2.124, 8.496, -4.501], [-2.124, 4.248, -4.501], [-10.618, 6.372, -2.952], [-10.618, 2.124, -2.952], [-6.371, 6.372, -2.952], [-6.371, 2.124, -2.952], [-2.124, 6.372, -2.952], [-2.124, 2.124, -2.952], [-8.495, 6.372, -1.5], [-8.495, 2.124, -1.5], [-4.247, 6.372, -1.5], [-4.247, 2.124, -1.5], [0.0, 6.372, -1.5], [0.0, 2.124, -1.5], [-8.495, 8.496, -0.047], [-8.495, 4.248, -0.047], [-4.247, 8.496, -0.047], [-4.247, 4.248, -0.047], [0.0, 0.0, -0.047], [0.0, 4.248, -0.047], [-10.618, 8.496, 1.5], [-10.618, 4.248, 1.5], [-6.371, 8.496, 1.5], [-6.371, 4.248, 1.5], [-2.124, 8.496, 1.5], [-2.124, 4.248, 1.5], [-10.618, 6.372, 3.048], [-10.618, 2.124, 3.048], [-6.371, 6.372, 3.048], [-6.371, 2.124, 3.048], [-2.124, 6.372, 3.048], [-2.124, 2.124, 3.048], [-8.495, 6.372, 4.501], [-8.495, 2.124, 4.501], [-4.247, 6.372, 4.501], [-4.247, 2.124, 4.501], [0.0, 6.372, 4.501], [0.0, 2.124, 4.501], [-8.495, 8.496, 5.954], [-8.495, 4.248, 5.954], [-4.247, 8.496, 5.954], [-4.247, 4.248, 5.954], [0.0, 0.0, 5.954], [0.0, 4.248, 5.954], [-10.618, 8.496, 7.501], [-10.618, 4.248, 7.501], [-6.371, 8.496, 7.501], [-6.371, 4.248, 7.501], [-2.124, 8.496, 7.501], [-2.124, 4.248, 7.501], [-10.554, 6.345, 9.069], [-10.561, 2.151, 9.018], [-6.429, 6.388, 9.082], [-6.46, 2.108, 9.034], [-2.158, 6.394, 9.1], [-2.092, 2.106, 9.019], [-4.261, 2.053, 10.386], [-12.693, 2.121, 10.458], [-12.703, 6.398, 10.541], [-4.311, 6.592, 10.565], [-8.528, 2.074, 10.558], [-8.498, 6.244, 10.628], [-4.197, 4.282, 11.573], [-12.054, 8.553, 11.87], [-12.672, 4.222, 11.907], [-9.023, 8.413, 12.029], [-8.334, 4.051, 12.279], [-4.21, 0.303, 12.304], [-2.252, 4.059, 13.32], [-2.664, 6.447, 13.89], [-6.997, 0.549, 13.924], [-5.146, 3.545, 13.97], [-11.096, 3.468, 13.989], [-0.686, 0.663, 14.051], [-9.184, 6.325, 14.118], [-2.759, 2.092, 14.78], [-11.206, 7.77, 14.813], [-9.04, 2.039, 14.824], [-7.154, 4.869, 14.849], [-4.864, 7.684, 14.854], [-0.537, 4.754, 14.901], [-3.715, 4.878, 15.759], [-5.926, 2.014, 15.822], [-12.222, 2.048, 15.855], [-1.59, 7.646, 15.878], [-7.978, 7.698, 15.905], [-10.141, 4.879, 15.946], [-5.806, 6.151, 16.61], [-10.036, 0.523, 16.625], [-3.665, 0.517, 16.595], [-12.168, 6.209, 16.627], [-7.941, 3.342, 16.668], [-1.543, 3.308, 16.673], [-3.844, 2.774, 17.236], [-1.699, 5.563, 17.286], [-5.919, 8.408, 17.284], [-12.31, 8.443, 17.297], [-10.188, 2.752, 17.31], [-8.073, 5.596, 17.328], [-8.0, 1.259, 18.122], [-1.652, 1.26, 18.123], [-10.147, 6.945, 18.142], [-5.893, 4.093, 18.121], [-3.759, 6.931, 18.106], [-12.248, 4.109, 18.134], [-9.066, 4.093, 19.152], [-2.701, 4.082, 19.126], [-11.184, 1.267, 19.143], [-6.927, 6.926, 19.141], [-4.81, 1.27, 19.117], [-0.57, 6.921, 19.128], [-7.009, 2.759, 19.968], [-0.641, 2.758, 19.966], [-9.129, 8.428, 19.973], [-4.883, 5.59, 19.956], [-2.769, 8.42, 19.96], [-11.259, 5.596, 19.978], [-11.106, 3.344, 20.573], [-4.734, 3.341, 20.563], [-0.489, 0.508, 20.562], [-8.977, 6.179, 20.571], [-6.848, 0.512, 20.566], [-2.609, 6.17, 20.558], [-9.046, 2.009, 21.408], [-2.681, 2.004, 21.4], [-11.17, 7.673, 21.407], [-6.92, 4.839, 21.404], [-4.798, 7.668, 21.401], [-0.558, 4.837, 21.404], [-10.108, 4.84, 22.411], [-3.738, 4.837, 22.405], [-12.235, 2.004, 22.409], [-7.983, 7.675, 22.413], [-5.86, 2.008, 22.409], [-1.617, 7.669, 22.406], [-7.914, 3.344, 23.25], [-1.549, 3.339, 23.246], [-10.041, 0.512, 23.25], [-5.791, 6.175, 23.249], [-3.671, 0.509, 23.249], [-12.167, 6.173, 23.248], [-10.196, 2.763, 23.844], [-3.826, 2.761, 23.847], [-12.322, 8.425, 23.844], [-8.07, 5.596, 23.846], [-5.948, 8.427, 23.85], [-1.702, 5.592, 23.846], [-8.004, 1.268, 24.685], [-1.633, 1.264, 24.688], [-10.129, 6.932, 24.684], [-5.878, 4.099, 24.686], [-3.754, 6.925, 24.688], [-12.252, 4.095, 24.684], [-9.067, 4.097, 25.687], [-2.696, 4.098, 25.688], [-11.191, 1.267, 25.686], [-6.941, 6.929, 25.691], [-4.818, 1.267, 25.695], [-0.572, 6.93, 25.688], [-7.007, 2.763, 26.529], [-0.64, 2.762, 26.528], [-9.137, 8.429, 26.526], [-4.889, 5.593, 26.534], [-2.762, 8.424, 26.532], [-11.254, 5.593, 26.52], [-11.102, 3.344, 27.125], [-4.73, 3.345, 27.137], [-0.484, 0.513, 27.13], [-8.981, 6.177, 27.126], [-6.859, 0.512, 27.13], [-2.607, 6.171, 27.134], [-9.051, 2.016, 27.951], [-2.682, 2.01, 27.963], [-11.176, 7.668, 27.956], [-6.937, 4.842, 27.968], [-4.802, 7.672, 27.956], [-0.54, 4.848, 27.952], [-10.1, 4.837, 28.962], [-3.734, 4.836, 28.991], [-12.242, 2.022, 28.974], [-8.0, 7.672, 28.973], [-5.861, 2.012, 28.969], [-1.61, 7.67, 28.965]]}}, {"contact_face": "(100)", "contact_strains_percent": [5.3, -5.4], "area_angstrom2": 90.2, "formula": "As25In45P28Si40Ti51", "electron_barrier_eV": -0.07, "hole_barrier_eV": 0.82, "interface_energy_J_per_m2": 0.5, "rough_electron_barriers_at_the_semiconductors_upper_and_lower_faces_from_the_field_in_its_middle_eV": [-0.27, 0.13], "k_mesh": [4, 2, 1], "largest_force_eV_per_angstrom": 0.079, "relaxation_settled": true, "thickest_mixed_layer_angstrom": 1.5, "contact_atoms": 91, "contact_atoms_over_3.6_angstrom_from_the_semiconductors": 61, "structure_from_the_learned_potential": {"lattice_angstrom": [[4.247, 4.248, 0.0], [-12.742, 8.496, 0.0], [2.984, -4.269, 43.959]], "species": ["Si", "Si", "Si", "Si", "Si", "Si", "Si", "Si", "Si", "Si", "Ti", "Ti", "Ti", "Ti", "Ti", "Ti", "Ti", "Ti", "Ti", "Ti", "P", "P", "P", "P", "P", "P", "Ti", "In", "In", "In", "In", "In", "As", "As", "As", "As", "As", "In", "In", "In", "In", "In", "P", "P", "P", "P", "P", "In", "In", "In", "In", "In", "As", "As", "As", "As", "As", "In", "In", "In", "In", "In", "P", "P", "P", "P", "P", "In", "In", "In", "In", "In", "As", "As", "As", "As", "As", "In", "In", "In", "In", "In", "P", "P", "P", "P", "P", "In", "In", "In", "In", "In", "As", "As", "As", "As", "As", "In", "In", "In", "In", "In", "P", "P", "P", "P", "P", "In", "In", "In", "In", "In", "As", "As", "As", "As", "As", "P", "P", "Ti", "Ti", "Ti", "Ti", "Ti", "Ti", "Ti", "Ti", "Ti", "Ti", "Si", "Si", "Si", "Si", "Si", "Si", "Si", "Si", "Si", "Si", "Ti", "Ti", "Ti", "Ti", "Ti", "Ti", "Ti", "Ti", "Ti", "Ti", "Si", "Si", "Si", "Si", "Si", "Si", "Si", "Si", "Si", "Si", "Ti", "Ti", "Ti", "Ti", "Ti", "Ti", "Ti", "Ti", "Ti", "Ti", "Si", "Si", "Si", "Si", "Si", "Si", "Si", "Si", "Si", "Si", "Ti", "Ti", "Ti", "Ti", "Ti", "Ti", "Ti", "Ti", "Ti", "Ti"], "cartesian_positions_angstrom": [[-2.147, 8.25, -17.144], [-7.269, 7.394, -17.137], [-8.087, 10.815, -17.062], [-1.259, 4.859, -17.062], [-0.431, 1.466, -17.02], [-3.168, 6.273, -16.489], [-4.022, 9.654, -16.462], [-9.111, 8.811, -16.379], [-2.291, 2.915, -16.315], [2.791, 3.708, -16.344], [-5.623, 5.937, -15.771], [-6.457, 9.31, -15.724], [-0.498, 6.817, -15.693], [-11.53, 8.478, -15.577], [0.352, 3.391, -15.542], [-3.51, 7.934, -14.651], [-8.58, 7.065, -14.596], [-1.672, 1.202, -14.589], [-2.675, 4.839, -14.52], [-9.272, 10.53, -14.53], [-5.199, 4.239, -14.039], [-6.09, 7.644, -14.065], [-6.738, 10.953, -13.973], [0.82, 1.734, -13.729], [0.086, 5.266, -13.891], [-3.153, 6.47, -12.705], [-5.466, 6.016, -12.517], [-4.376, 9.348, -12.203], [-8.542, 12.247, -12.222], [-8.71, 8.742, -12.212], [0.044, 3.592, -11.91], [-4.507, 2.901, -11.803], [-6.439, 8.561, -10.673], [-2.178, 8.725, -10.506], [-2.241, 4.049, -10.631], [2.167, 4.182, -10.498], [-10.742, 8.452, -10.52], [-6.373, 10.612, -8.958], [-2.126, 6.338, -9.037], [-6.352, 6.53, -8.911], [2.116, 2.058, -8.944], [-2.12, 2.074, -8.917], [-8.495, 6.372, -7.501], [0.0, 6.372, -7.501], [-4.247, 6.372, -7.501], [-8.495, 10.62, -7.501], [0.0, 2.124, -7.501], [-8.495, 8.496, -6.048], [-4.247, 4.248, -6.048], [-4.247, 8.496, -6.048], [0.0, 0.0, -6.048], [0.0, 4.248, -6.048], [-10.618, 8.496, -4.501], [-6.371, 4.248, -4.501], [-6.371, 8.496, -4.501], [2.124, 4.248, -4.501], [-2.124, 4.248, -4.501], [-6.371, 10.62, -2.952], [-2.124, 6.372, -2.952], [-6.371, 6.372, -2.952], [2.124, 2.124, -2.952], [-2.124, 2.124, -2.952], [-8.495, 6.372, -1.5], [0.0, 6.372, -1.5], [-4.247, 6.372, -1.5], [-8.495, 10.62, -1.5], [0.0, 2.124, -1.5], [-8.495, 8.496, -0.047], [-4.247, 4.248, -0.047], [-4.247, 8.496, -0.047], [0.0, 0.0, -0.047], [0.0, 4.248, -0.047], [-10.618, 8.496, 1.5], [-6.371, 4.248, 1.5], [-6.371, 8.496, 1.5], [2.124, 4.248, 1.5], [-2.124, 4.248, 1.5], [-6.371, 10.62, 3.048], [-2.124, 6.372, 3.048], [-6.371, 6.372, 3.048], [2.124, 2.124, 3.048], [-2.124, 2.124, 3.048], [-8.495, 6.372, 4.501], [0.0, 6.372, 4.501], [-4.247, 6.372, 4.501], [-8.495, 10.62, 4.501], [0.0, 2.124, 4.501], [-8.495, 8.496, 5.954], [-4.247, 4.248, 5.954], [-4.247, 8.496, 5.954], [0.0, 0.0, 5.954], [0.0, 4.248, 5.954], [-10.618, 8.496, 7.501], [-6.371, 4.248, 7.501], [-6.371, 8.496, 7.501], [2.124, 4.248, 7.501], [-2.124, 4.248, 7.501], [-6.301, 10.605, 9.04], [-2.199, 6.386, 9.048], [-6.366, 6.371, 9.079], [2.207, 2.114, 9.0], [-2.229, 2.137, 9.001], [-0.009, 2.142, 10.261], [-8.418, 10.529, 10.52], [-0.083, 6.446, 10.538], [-8.486, 6.289, 10.592], [-4.257, 6.42, 10.608], [4.189, 4.305, 11.686], [0.027, 4.198, 11.765], [-8.469, 8.42, 12.034], [-4.279, 4.295, 12.068], [-4.273, 8.486, 12.255], [2.142, 4.2, 13.256], [-10.825, 9.144, 13.459], [-1.935, 3.466, 13.532], [-5.985, 4.576, 14.204], [-6.846, 8.098, 14.213], [-0.942, 5.539, 14.363], [-7.617, 11.434, 14.427], [-4.29, 8.43, 15.072], [-10.004, 11.015, 15.063], [1.441, 5.813, 15.088], [-3.473, 4.954, 15.116], [-9.364, 7.639, 15.121], [-6.449, 6.33, 16.015], [-0.628, 3.81, 16.103], [-1.414, 7.144, 16.103], [-12.262, 8.917, 16.117], [-7.214, 9.769, 16.124], [-4.041, 6.674, 16.848], [-4.811, 10.099, 16.862], [1.893, 4.085, 16.871], [-3.232, 3.255, 16.932], [-9.859, 9.264, 16.934], [-1.291, 1.837, 17.454], [-2.972, 8.662, 17.508], [-8.01, 7.823, 17.533], [-8.851, 11.269, 17.54], [-2.176, 5.242, 17.56], [-10.65, 7.354, 18.398], [1.18, 2.212, 18.371], [0.301, 5.584, 18.378], [-4.785, 4.786, 18.388], [-5.582, 8.198, 18.37], [-7.723, 6.054, 19.38], [-8.56, 9.464, 19.387], [3.306, 4.365, 19.379], [-1.792, 3.467, 19.37], [-2.647, 6.91, 19.381], [-5.913, 9.946, 20.243], [-11.009, 9.095, 20.251], [0.865, 3.975, 20.24], [-4.243, 3.133, 20.23], [-5.081, 6.551, 20.234], [-6.973, 7.963, 20.846], [-7.817, 11.362, 20.848], [-0.189, 1.999, 20.848], [-1.052, 5.395, 20.831], [-6.134, 4.566, 20.846], [-9.414, 7.593, 21.717], [2.478, 2.49, 21.712], [1.605, 5.884, 21.697], [-3.496, 5.045, 21.701], [-4.33, 8.451, 21.712], [-6.459, 6.326, 22.709], [-7.296, 9.713, 22.711], [0.349, 0.361, 22.707], [-0.516, 3.761, 22.691], [-1.372, 7.168, 22.692], [-4.856, 10.088, 23.583], [-9.942, 9.221, 23.578], [1.941, 4.122, 23.558], [-3.169, 3.285, 23.548], [-4.016, 6.695, 23.564], [-8.043, 7.82, 24.205], [-8.885, 11.203, 24.178], [-1.257, 1.858, 24.153], [-2.118, 5.269, 24.153], [-2.958, 8.677, 24.181], [-10.699, 7.32, 25.06], [1.196, 2.207, 25.014], [0.329, 5.62, 24.99], [-4.769, 4.793, 25.02], [-5.606, 8.189, 25.055], [-7.73, 6.059, 26.07], [-8.549, 9.47, 26.07], [3.326, 4.339, 26.014], [-1.799, 3.499, 25.986], [-2.641, 6.912, 26.016]]}, "structure_relaxed_in_r2scan": {"lattice_angstrom": [[4.247, 4.248, 0.0], [-12.742, 8.496, 0.0], [2.987, -4.261, 43.925]], "species": ["Si", "Si", "Si", "Si", "Si", "Si", "Si", "Si", "Si", "Si", "Ti", "Ti", "Ti", "Ti", "Ti", "Ti", "Ti", "Ti", "Ti", "Ti", "P", "P", "P", "P", "P", "P", "Ti", "In", "In", "In", "In", "In", "As", "As", "As", "As", "As", "In", "In", "In", "In", "In", "P", "P", "P", "P", "P", "In", "In", "In", "In", "In", "As", "As", "As", "As", "As", "In", "In", "In", "In", "In", "P", "P", "P", "P", "P", "In", "In", "In", "In", "In", "As", "As", "As", "As", "As", "In", "In", "In", "In", "In", "P", "P", "P", "P", "P", "In", "In", "In", "In", "In", "As", "As", "As", "As", "As", "In", "In", "In", "In", "In", "P", "P", "P", "P", "P", "In", "In", "In", "In", "In", "As", "As", "As", "As", "As", "P", "P", "Ti", "Ti", "Ti", "Ti", "Ti", "Ti", "Ti", "Ti", "Ti", "Ti", "Si", "Si", "Si", "Si", "Si", "Si", "Si", "Si", "Si", "Si", "Ti", "Ti", "Ti", "Ti", "Ti", "Ti", "Ti", "Ti", "Ti", "Ti", "Si", "Si", "Si", "Si", "Si", "Si", "Si", "Si", "Si", "Si", "Ti", "Ti", "Ti", "Ti", "Ti", "Ti", "Ti", "Ti", "Ti", "Ti", "Si", "Si", "Si", "Si", "Si", "Si", "Si", "Si", "Si", "Si", "Ti", "Ti", "Ti", "Ti", "Ti", "Ti", "Ti", "Ti", "Ti", "Ti"], "cartesian_positions_angstrom": [[-2.153, 8.245, -17.179], [-7.282, 7.384, -17.155], [-8.094, 10.799, -17.082], [-1.283, 4.837, -17.098], [-0.444, 1.454, -17.047], [-3.174, 6.276, -16.516], [-4.013, 9.64, -16.463], [-9.098, 8.801, -16.366], [-2.29, 2.9, -16.322], [2.802, 3.695, -16.358], [-5.618, 5.936, -15.789], [-6.443, 9.307, -15.751], [-0.506, 6.792, -15.746], [-11.534, 8.494, -15.603], [0.356, 3.406, -15.6], [-3.496, 7.925, -14.645], [-8.575, 7.032, -14.58], [-1.68, 1.178, -14.59], [-2.689, 4.824, -14.557], [-9.251, 10.539, -14.526], [-5.199, 4.204, -14.085], [-6.074, 7.647, -14.075], [-6.759, 10.954, -13.986], [0.76, 1.746, -13.743], [0.061, 5.26, -13.898], [-3.078, 6.435, -12.718], [-5.414, 6.0, -12.582], [-4.3, 9.289, -12.147], [-8.568, 12.237, -12.241], [-8.704, 8.733, -12.214], [0.028, 3.582, -11.919], [-4.535, 2.892, -11.804], [-6.437, 8.555, -10.656], [-2.145, 8.748, -10.458], [-2.248, 4.049, -10.626], [2.146, 4.19, -10.49], [-10.757, 8.458, -10.533], [-6.372, 10.619, -8.973], [-2.133, 6.343, -9.055], [-6.353, 6.548, -8.903], [2.116, 2.061, -8.955], [-2.122, 2.074, -8.919], [-8.495, 6.372, -7.501], [0.0, 6.372, -7.501], [-4.247, 6.372, -7.501], [-8.495, 10.62, -7.501], [0.0, 2.124, -7.501], [-8.495, 8.496, -6.048], [-4.247, 4.248, -6.048], [-4.247, 8.496, -6.048], [0.0, 0.0, -6.048], [0.0, 4.248, -6.048], [-10.618, 8.496, -4.501], [-6.371, 4.248, -4.501], [-6.371, 8.496, -4.501], [2.124, 4.248, -4.501], [-2.124, 4.248, -4.501], [-6.371, 10.62, -2.952], [-2.124, 6.372, -2.952], [-6.371, 6.372, -2.952], [2.124, 2.124, -2.952], [-2.124, 2.124, -2.952], [-8.495, 6.372, -1.5], [0.0, 6.372, -1.5], [-4.247, 6.372, -1.5], [-8.495, 10.62, -1.5], [0.0, 2.124, -1.5], [-8.495, 8.496, -0.047], [-4.247, 4.248, -0.047], [-4.247, 8.496, -0.047], [0.0, 0.0, -0.047], [0.0, 4.248, -0.047], [-10.618, 8.496, 1.5], [-6.371, 4.248, 1.5], [-6.371, 8.496, 1.5], [2.124, 4.248, 1.5], [-2.124, 4.248, 1.5], [-6.371, 10.62, 3.048], [-2.124, 6.372, 3.048], [-6.371, 6.372, 3.048], [2.124, 2.124, 3.048], [-2.124, 2.124, 3.048], [-8.495, 6.372, 4.501], [0.0, 6.372, 4.501], [-4.247, 6.372, 4.501], [-8.495, 10.62, 4.501], [0.0, 2.124, 4.501], [-8.495, 8.496, 5.954], [-4.247, 4.248, 5.954], [-4.247, 8.496, 5.954], [0.0, 0.0, 5.954], [0.0, 4.248, 5.954], [-10.618, 8.496, 7.501], [-6.371, 4.248, 7.501], [-6.371, 8.496, 7.501], [2.124, 4.248, 7.501], [-2.124, 4.248, 7.501], [-6.306, 10.606, 9.057], [-2.193, 6.383, 9.062], [-6.368, 6.37, 9.098], [2.222, 2.115, 9.007], [-2.244, 2.134, 9.007], [-0.011, 2.148, 10.23], [-8.422, 10.546, 10.538], [-0.084, 6.431, 10.551], [-8.494, 6.322, 10.606], [-4.253, 6.403, 10.612], [4.189, 4.341, 11.689], [0.031, 4.17, 11.772], [-8.479, 8.452, 12.084], [-4.268, 4.27, 12.104], [-4.268, 8.489, 12.236], [2.147, 4.198, 13.242], [-10.88, 9.174, 13.506], [-1.907, 3.446, 13.555], [-5.96, 4.6, 14.216], [-6.858, 8.093, 14.219], [-0.913, 5.578, 14.399], [-7.624, 11.39, 14.43], [-4.271, 8.428, 15.034], [-9.97, 11.016, 15.072], [1.429, 5.819, 15.093], [-3.423, 4.954, 15.127], [-9.378, 7.634, 15.142], [-6.442, 6.35, 16.078], [-0.605, 3.828, 16.159], [-1.393, 7.167, 16.163], [-12.256, 8.894, 16.17], [-7.218, 9.776, 16.179], [-4.017, 6.68, 16.86], [-4.806, 10.084, 16.871], [1.916, 4.087, 16.883], [-3.202, 3.252, 16.959], [-9.852, 9.268, 16.956], [-1.278, 1.833, 17.488], [-2.973, 8.665, 17.54], [-8.035, 7.81, 17.567], [-8.871, 11.263, 17.594], [-2.174, 5.246, 17.591], [-10.667, 7.338, 18.389], [1.178, 2.205, 18.37], [0.308, 5.57, 18.367], [-4.785, 4.79, 18.38], [-5.605, 8.186, 18.364], [-7.728, 6.05, 19.418], [-8.566, 9.463, 19.425], [3.292, 4.365, 19.421], [-1.805, 3.461, 19.406], [-2.655, 6.907, 19.418], [-5.918, 9.94, 20.241], [-11.015, 9.091, 20.248], [0.86, 3.971, 20.238], [-4.25, 3.128, 20.228], [-5.088, 6.546, 20.238], [-6.966, 7.967, 20.854], [-7.81, 11.365, 20.856], [-0.178, 2.003, 20.857], [-1.044, 5.397, 20.835], [-6.124, 4.568, 20.852], [-9.4, 7.598, 21.684], [2.491, 2.498, 21.674], [1.619, 5.891, 21.66], [-3.481, 5.049, 21.666], [-4.314, 8.456, 21.676], [-6.442, 6.331, 22.723], [-7.278, 9.72, 22.724], [0.368, 0.368, 22.718], [-0.5, 3.774, 22.705], [-1.358, 7.172, 22.704], [-4.843, 10.091, 23.55], [-9.93, 9.225, 23.545], [1.953, 4.125, 23.524], [-3.159, 3.29, 23.515], [-4.006, 6.697, 23.534], [-8.047, 7.813, 24.184], [-8.888, 11.199, 24.157], [-1.263, 1.855, 24.131], [-2.126, 5.266, 24.133], [-2.963, 8.67, 24.162], [-10.701, 7.318, 24.987], [1.189, 2.205, 24.946], [0.316, 5.62, 24.922], [-4.777, 4.787, 24.962], [-5.612, 8.185, 24.995], [-7.739, 6.05, 26.054], [-8.562, 9.457, 26.05], [3.316, 4.334, 25.985], [-1.82, 3.493, 25.96], [-2.646, 6.904, 25.996]]}}], "notes_on_the_results": {"notes": ["in cells 1, 2 and 3 the two interfaces together are rich in the semiconductor's anions, as the search could choose among a face's endings and add atoms; a real contact with fewer to draw on could have another barrier", "at electron barriers under 0.10 eV the Fermi level is inside r²SCAN's own conduction band, whose electrons may hold the barrier up", "in 1 of its 3 cells the two crystals have mixed, so the interface isn't abrupt: the barrier there is that of the mixed layer found, and not of the contact's own crystal and face, and the interface energy includes the heat of that reaction, as far as this thin cell and short search let it go", "the search could add or remove atoms at the chemical potentials given, as if from a reservoir, and the interface energy includes what that gained; had the two crystals been their only source, with pure elements left over or the alloy's proportions shifted, the same cells would give 1.55 J/m², or less if those elements reacted in turn", "along (001) this ordered alloy is a stack of pure planes, and the search tried only three of each face's four endings, so which parent compound's layer meets the contact, and a surplus of up to a plane, may come from that limit or from only a slight preference"]}, "run_times": ["structure search with the learned potential PET-MAD, 5 runs (189 to 249 atoms): 651 to 1,340 s each on 16 vCPUs (AMD EPYC, Intel Xeon).", "r²SCAN relaxation in our DFT code, 2 runs (225 to 249 atoms): 382 to 731 s each on 60 vCPUs (AMD EPYC).", "r²SCAN single point in our DFT code (225 atoms): 401 s on 60 vCPUs (AMD EPYC).", "r²SCAN single point in our DFT code, 2 runs (189 to 249 atoms): 100 to 184 s each on 60 vCPUs (AMD EPYC).", "r²SCAN relaxation in our DFT code (189 atoms): 291 s on 16 vCPUs (AMD EPYC)."]}